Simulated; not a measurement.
{"formula": "SrLa2SbN", "space_group": "P4/mmm", "property": "electric field gradients and quadrupole couplings", "method": {"name": "r²SCAN+rVV10", "program": "dft", "known_error": "In our tests on 74 crystals, 83 quadrupole couplings of various elements lay typically 10% from the measured ones, and within 25% four times in five, though small ones can be far off."}, "notes": ["The gradients are for atoms at rest. Vzz is the tensor's principal value of largest size. A coupling is the size of eQVzz/h, for the isotope's tabulated quadrupole moment Q (Stone, IAEA, INDC(NDS)-0833, 2021).", "Spin–orbit coupling is left out, which can move the gradients at and beside Sb. In our tests it moved some heavy elements' by next to nothing, and Bi's in Bi₂Se₃ by over half."], "caution": "Some of these results are doubtful; see the notes after them.", "structure": {"cell": {"a": 5.035, "c": 5.186}, "sites": [["Sr", "1a", 0, 0, 0], ["La", "2e", 0, 0.5, 0.5], ["Sb", "1c", 0.5, 0.5, 0], ["N", "1b", 0, 0, 0.5]], "relaxed_in": "r²SCAN+rVV10", "starting_structure": "a calculated one from the Alexandria database"}, "values": {"sites": {"Sr": {"Vzz_1e21_V_per_m2": -14.2, "asymmetry": 0.0, "isotope": "87Sr", "quadrupole_coupling_size_MHz": 105, "highest_NQR_line_MHz": 17.5}, "La": {"Vzz_1e21_V_per_m2": -34.6, "asymmetry": 0.06, "isotope": "139La", "quadrupole_coupling_size_MHz": 172, "highest_NQR_line_MHz": 36.9}, "Sb": {"Vzz_1e21_V_per_m2": 1.06, "asymmetry": 0.0, "Vzz_axis": "along c", "isotope": "121Sb", "quadrupole_coupling_size_MHz": 13.9, "highest_NQR_line_MHz": 4.18}, "N": {"Vzz_1e21_V_per_m2": 2.44, "asymmetry": 0.0, "isotope": "14N", "quadrupole_coupling_size_MHz": 1.21, "highest_NQR_line_MHz": 0.905}}}, "ground_state": {"method": "r²SCAN+rVV10", "program": "dft", "energy_above_hull_meV_per_atom": 104, "magnetic_order": "none"}, "notes_on_the_results": {"notes": ["At Sb, a coarser mesh of k-points changes the gradient by 10%.", "By Löwdin's projections, Sb's p orbital along the axis of Vzz holds 1.24 electrons, and the two across it 1.28 each on average. These counts move charge from anions to cations, so they compare only between sites with like neighbours, and to about 0.03 electron. In our tests an imbalance of under 0.2 electron followed the gradient poorly.", "At Sr, La and N, a coarser mesh of k-points may change the gradient by up to a quarter, or by 0.04 × 10²¹ V/m² where it is small."]}, "run_times": {"this_property": ["r²SCAN+rVV10 single point with electric field gradients (5 atoms, 2,816 k-points): 8 s on 16 vCPUs (AMD EPYC).", "r²SCAN+rVV10 single point with electric field gradients (5 atoms, 1,400 k-points): 28 s on 4 vCPUs (Intel Xeon).", "r²SCAN+rVV10 single point (5 atoms, 686 k-points): 13 s on 4 vCPUs (AMD EPYC).", "Together these used 4.9 vCPU-minutes."]}}